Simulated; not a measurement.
{"formula": "Rb2TbScTe4", "space_group": "P2/m", "property": "point defect", "of": {"defect": "Mg on Sc's site"}, "method": {"name": "HSE06 supercell at one k-point, with the atoms held where r²SCAN+rVV10 left them after a search in PBEsol, and corrected for its size", "program": "VASP 6.6.1, with our DFT code for the band gap and the permittivities, and pydefect 0.10.1 for the correction", "known_error": "Only two deep acceptors' levels were checked, which were 0.06 and 0.13 eV deeper than measured; it binds localised holes less deeply than our study in r²SCAN, by up to 2 eV in the widest gaps."}, "notes": ["Charges from +1 to −1 were calculated, in a supercell of 48 atoms whose images lie 9.8 Å apart. There, at one mean-value k-point, away from Γ, VASP relaxed eight defect structures with PBEsol, and then, with r²SCAN+rVV10, the best at each charge that the defect held. A relaxation stops, often at its first step in the second functional, once it is predicted to gain under 4 meV more in the first or 8 meV in the second, and that gain is counted. One that runs out of steps may have up to 50 meV left. The size correction (after Kumagai and Oba) uses a static permittivity of 7.8 to 15.7 by axis.", "Only the nearest neighbours are listed, so longer bonds may be left out.", "A shallow level's depth isn't the hybrid's own, since the model takes its mass and permittivity from the study in r²SCAN.", "The remaining notes are on the crystal's structure and ground state.", "Tb is calculated as trivalent, with its 4f electrons held in the core, so their moment and levels are left out. Its PAW file is pslibrary's, regenerated with an added f projector that was set by agreement with VASP.", "The gap in r²SCAN+rVV10 is typically 20 to 30% too narrow, by our tests."], "values": {"host_band_gap_eV": 1.72, "stable_charges": [0, -1], "further_charges_may_be_stable": true, "transition_levels": [{"charges": "0/-1", "above_valence_band_eV": 0.04, "below_conduction_band_eV": 1.68, "kind": "shallow acceptor"}]}, "structure": {"cell": {"a": 7.626, "b": 4.399, "c": 8.792, "beta": 106.77}, "sites": [["Rb", "1a", 0, 0, 0], ["Rb", "1e", 0.5, 0.5, 0], ["Tb", "1f", 0, 0.5, 0.5], ["Sc", "1g", 0.5, 0, 0.5], ["Te", "2m", 0.2438, 0, 0.6996], ["Te", "2n", 0.2789, 0.5, 0.3059]], "relaxed_in": "r²SCAN+rVV10", "starting_structure": "a calculated one from the Alexandria database"}, "ground_state": {"method": "r²SCAN+rVV10", "program": "our DFT code", "energy_above_hull_meV_per_atom": 8, "magnetic_order_without_4f_moments": "none"}, "notes_on_the_results": {"notes": ["VASP then ran HSE06 on two of the defect's structures and on the perfect cell, with the atoms held. Those are the states that were stable in r²SCAN or might become so, and the hybrid hasn't tested any other charge. The valence-band top is the perfect cell's highest level, moved by r²SCAN's step from its k-point to the true top, and the gap of 1.7 eV is HSE06's by our DFT code. Spin–orbit coupling is left out, and may narrow that gap by up to a few tenths of an eV. The 4f electrons of Tb are held in the core, so any band edge, level or trapping that they would bring is left out.", "As the Fermi level rises through the gap, the defect's charge goes from 0 to −1. (0/−1) is shallow: no deeper state of its hole was found, and a hydrogen-like model with a calculated band mass of 0.47 free-electron masses binds it by roughly 0.041 eV. No positive state was found to be stable in the gap (but no starting structure put a second hole into the first one's distortion).", "Counting from the valence-band top, the study from r²SCAN+rVV10's energies, in the same gap, has (0/−1) at 0.07 eV. That study's energy at a charge of 0 isn't plain r²SCAN's, whose self-interaction tends to spread a carrier. The trapped hole's energy is taken from its orbital, as calculated in the same structure without that carrier.", "At a charge of −1, it has 6 Te at 3.03 to 3.06 Å, where Sc had 6 Te at 2.99 Å."]}, "run_times": {"this_property": ["Our DFT code, r²SCAN single point, 2 runs (8 atoms): 7 s (36 k-points) and 17 s (140 k-points) on 4 vCPUs (Intel Xeon).", "Our DFT code, r²SCAN single point with band energies (8 atoms, 36 k-points, bands at 96 k-points): 14 s on 16 vCPUs (Intel Xeon).", "Our DFT code, r²SCAN single point with band energies, 2 runs (8 atoms): 12 s (36 k-points, bands at 21 k-points) and 13 s (72 k-points, bands at 4 k-points) on 4 vCPUs (Intel Xeon).", "Our DFT code, HSE06 single point with band energies (8 atoms, 48 k-points, bands at 1 k-point): 1.9 min on 16 vCPUs (Intel Xeon).", "Our DFT code, r²SCAN DFPT Γ-point phonons, permittivity and Born charges with their ground state (8 atoms, 80 k-points, 384-point k-mesh for the field's response in a reduced basis, 672-point k-mesh for the sum of the electric susceptibility): 9.0 min on 16 vCPUs (Intel Xeon).", "pydefect, finite-size charge corrections, 11 runs: 2 to 3 s each on 4 vCPUs (AMD EPYC), summing to 24 s.", "Its runs, timed or not, include those on the perfect crystal, and the semilocal search for the defect's structures."]}}